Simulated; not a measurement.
{"formula": "Sr3PdIn2", "space_group": "Pnma", "property": "Bader charges", "method": {"name": "r²SCAN, with Bader's analysis of the density", "program": "our DFT code", "known_error": "In our tests on over 100 crystals, our DFT code's and VASP's mean charges of an element differed by 0.01 e in the median, and by about 0.3 e at most, in perchlorates, where our DFT code's match a calculation with all the electrons."}, "notes": ["Sites are numbered by element in the order of the structure's list, and are given only where an element's atoms differ by 0.05 e or more.", "A Bader charge is not an oxidation state: in a salt it's usually smaller, and in an alloy it also counts how the atoms share the space.", "Our own script averages the atoms' charges, and gives any maximum of the density on a bond between two like atoms of a non-metal or metalloid to those atoms.", "Electrons between the atoms, as in an electride, count as an atom's unless the density has a maximum there."], "values": {"mean_charges_e": {"Sr": 1.3, "Pd": -1.35, "In": -1.27}, "charges_of_unlike_sites_e": {"In1": -1.53, "In2": -1.01}, "mean_basin_volumes_Å3": {"Sr": 23.9, "Pd": 33.2, "In": 49.4}}, "structure": {"cell": {"a": 13.302, "b": 4.657, "c": 13.166}, "sites": [["Sr", "4c", 0.0533, 0.25, 0.1197], ["Sr", "4c", 0.2198, 0.25, 0.7992], ["Sr", "4c", 0.3911, 0.25, 0.053], ["Pd", "4c", 0.12, 0.25, 0.3712], ["In", "4c", 0.2926, 0.25, 0.4975], ["In", "4c", 0.4733, 0.25, 0.804]], "relaxed_in": "r²SCAN", "starting_structure": "a calculated one from the Alexandria database"}, "ground_state": {"method": "r²SCAN", "program": "our DFT code", "energy_above_hull_meV_per_atom": 50, "magnetic_order": "none"}, "run_times": {"this_property": ["Our DFT code, r²SCAN single point with Bader charges (24 atoms, 108 k-points): 20 s on 16 vCPUs (AMD EPYC)."]}}